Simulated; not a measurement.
{"formula": "K4Ge(P2S6)2", "space_group": "C2/c", "property": "relaxed structure and ground state", "method": {"name": "RPBE", "program": "dft", "in_general": "The crystal is relaxed with density functional theory in a plane-wave PAW code, using RPBE, a GGA functional, with spin. DFT starts from a learned potential's guess (PET-MAD or PET-OMat) where that lies near the starting structure, and from the starting structure too where the guess goes far. A few collinear magnetic orders are tried wherever a moment survives, and the relaxation keeps the starting symmetry unless such an order lowers it. All this is at 0 K, for perfectly ordered crystals, without zero-point energy, spin–orbit coupling, a Hubbard U or long-range dispersion forces."}, "values": {"volume_Å3_per_atom": 34.5, "density_g_per_cm3": 1.69, "formation_energy_eV_per_atom": -0.657, "band_gap_eV": 2.34, "least_direct_gap_eV": 2.38, "magnetic_order": "none"}, "structure": {"cell": {"a": 14.104, "b": 8.497, "c": 25.138, "beta": 105.86}, "sites": [["K", "8f", 0.1197, 0.0625, 0.1757], ["K", "8f", 0.2367, 0.4834, 0.5402], ["Ge", "4e", 0, 0.5203, 0.25], ["P", "8f", 0.1094, 0.329, 0.8748], ["P", "8f", 0.1505, 0.406, 0.3775], ["S", "8f", 0.0586, 0.2766, 0.4069], ["S", "8f", 0.0386, 0.3463, 0.6812], ["S", "8f", 0.0898, 0.2641, 0.9471], ["S", "8f", 0.135, 0.3702, 0.2887], ["S", "8f", 0.1986, 0.2023, 0.8415], ["S", "8f", 0.2053, 0.1169, 0.5845]], "relaxed_in": "RPBE", "starting_structure": "a measured one from the Crystallography Open Database", "before_relaxation": {"space_group": "C2/c", "cell": {"a": 12.169, "b": 7.838, "c": 23.185, "beta": 100.19}, "sites": [["K", "8f", 0.0974, 0.0821, 0.1841], ["K", "8f", 0.1862, 0.4786, 0.5458], ["Ge", "4e", 0, 0.5367, 0.25], ["P", "8f", 0.0955, 0.2906, 0.874], ["P", "8f", 0.1473, 0.4357, 0.3834], ["S", "8f", 0.0406, 0.3019, 0.4192], ["S", "8f", 0.0655, 0.3275, 0.6797], ["S", "8f", 0.0764, 0.2097, 0.9511], ["S", "8f", 0.1413, 0.3722, 0.2922], ["S", "8f", 0.1899, 0.159, 0.8285], ["S", "8f", 0.1951, 0.0711, 0.5783]]}}, "measured": ["The calculation began from the structure of COD 4119038 (Morris et al., Journal of the American Chemical Society, 2012, doi:10.1021/ja309386e)."], "notes_on_the_results": {"notes": ["Relaxed K₄Ge(P₂S₆)₂: space group C2/c, 42 atoms in the primitive cell, 34.50 Å³ per atom, 1.69 g/cm³", "Neighbours: K1 has 6 S at 3.25 to 3.82 Å [2 more S at 4.58 to 4.60 Å]. K2 has 7 S at 3.37 to 4.00 Å. Ge has 4 S (2 at 2.25 and 2 at 2.28 Å) [GeS₄ tetrahedron, angles 105 to 120°]. P1 and P2 have 3 S at 1.99 to 2.20 Å and 1 P at 2.32 Å. S1 has 1 P at 1.99 Å and 3 K (1 at 3.33, 1 at 3.59 and 1 at 4.00 Å). S2 has 1 P at 2.18 Å, 1 Ge at 2.25 Å (P–S–Ge 98°) and 1 K at 3.67 Å. S3 and S5 have 1 P at 1.99 to 2.00 Å and 2 K at 3.37 to 3.42 Å. S4 has 1 P at 2.20 Å, 1 Ge at 2.28 Å (P–S–Ge 101°) and 2 K at 3.71 and 3.82 Å. S6 has 1 P at 2.01 Å and 3 K (1 at 3.25, 1 at 3.38 and 1 at 3.55 Å). The shortest K–P distance is 3.92 Å.", "DFT ends in this structure from a learned potential's guess, which lay near the starting structure.", "Formation energy: −0.657 eV per atom, from bcc K (space group Im-3m), Ge (space group Fd-3m), black P (space group Cmce; measured enthalpies usually start from red P or else from white P, which lies higher) and orthorhombic S₈ (space group Fddd).", "Magnetism: no moments survive from a start with parallel spins.", "Band gap (RPBE): 2.34 eV, indirect, from a point near k = (0.69, 0.33, −0.34) to Γ. The least direct gap is 2.38 eV, at a point near k = (0, 0.22, 0). Here k is in the reciprocal axes of the conventional cell."]}, "run_times": {"this_calculation": ["The learned potential PET-MAD, first guess at the structure, which DFT may not use (42 atoms): 14 s on 4 vCPUs (AMD EPYC).", "RPBE single point, 2 runs (42 atoms): 13 s (12 k-points, spin-polarised) and 20 s (36 k-points) on 16 vCPUs (AMD EPYC).", "RPBE relaxation, 2 runs (42 atoms): 22 s (9 k-points, 2 steps) and 54 s (12 k-points, 13 steps) on 16 vCPUs.", "RPBE single point with band energies, 2 runs (42 atoms, 9 k-points): 28 s (bands at 37 k-points) and 53 s (bands at 29 k-points) on 16 vCPUs.", "Together these used 52 vCPU-minutes."]}}